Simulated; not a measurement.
{"formula": "Mn2SiO4", "space_group": "Pnma", "property": "sound speeds, the Debye temperature, and rough estimates of the thermal conductivity", "method": {"name": "Christoffel's equation for sound, starting from the crystal as relaxed in optB88-vdW", "program": "VASP 6.6.1", "run_in": "optB88-vdW", "by_quantity": ["Debye temperature, longitudinal speed of sound, transverse speed of sound: optB88-vdW, from the elastic constants"], "in_general": "The elastic constants, from strained cells in the ground state's own method, give the speeds and the Debye temperature. Cahill's model gives the conductivity of a glass, and Slack's formula a rough one for the crystal, with no scattering calculated and the anharmonicity guessed from Poisson's ratio. In our test on 51 measured crystals, with r²SCAN's elastic constants, Slack's was typically off by a factor of 2.6, either way. The ground state's own program gives the stresses. Our own scripts fit the elastic constants to them, and apply the published formulas."}, "values": {"longitudinal_sound_speed_of_a_polycrystal_in_km/s": 6.6, "shear_sound_speed_of_a_polycrystal_in_km/s": 3.24, "Debye_mean_of_the_sound_speeds_in_km/s": 3.61, "highest_sound_speed_in_any_direction_in_km/s": 7.57, "lowest_sound_speed_in_any_direction_in_km/s": 2.7, "acoustic_impedance_of_a_polycrystal_in_MRayl": 27.2, "Debye_temperature_from_the_elastic_constants_in_K": 475, "least_lattice_thermal_conductivity_at_300_K_by_Cahill's_model_in_W/(m_K)": 1.17, "lattice_thermal_conductivity_at_300_K_by_Slack's_formula_in_W/(m_K)": 1.8}, "structure": {"cell": {"a": 10.54, "b": 6.268, "c": 4.919}, "sites": [["Mn", "4a", 0, 0, 0], ["Mn", "4c", 0.2167, 0.25, 0.4821], ["Si", "4c", 0.4025, 0.25, 0.9269], ["O", "4c", 0.0481, 0.25, 0.7118], ["O", "4c", 0.4057, 0.25, 0.2588], ["O", "8d", 0.1649, 0.5392, 0.2847]], "relaxed_in": "optB88-vdW", "starting_structure": "a measured one from the Crystallography Open Database"}, "notes_on_the_results": {"notes": ["Sound, from the elastic constants by VASP's optB88-vdW: in a polycrystal 6.60 km/s lengthwise and 3.24 in shear, from a bulk modulus of 122 GPa, a shear modulus of 43.4 GPa and a density of 4.13 g/cm³. Its acoustic impedance is 27.2 MRayl.", "The three waves' speeds in km/s are 6.05, 3.30 and 2.70 along a; 7.00, 3.15 and 2.70 along b; 7.57, 3.30 and 3.15 along c. Over all directions they range from 2.70 to 7.57.", "Debye temperature: 475 K, from a mean speed of 3.61 km/s, which is over the single crystal's directions and weights the slowest waves most.", "Cahill's model gives 1.17 W/(m K) at 300 K for the conductivity that its lattice would have as a glass, which is roughly the least that it could have.", "Slack's formula gives 1.8 W/(m K) at 300 K, for 28 atoms in the primitive cell and a Grüneisen parameter of 2.06, which is only guessed from Poisson's ratio, 0.34. No scattering of phonons was calculated."]}, "run_times": {"this_calculation": ["The learned potential PET-OMat, finite-difference Hessian to precondition DFT's relaxation, 7 runs (28 atoms): 10 to 13 s each on 4 vCPUs (Intel Xeon), summing to 82 s.", "VASP, optB88-vdW relaxation in a fixed cell for the elastic constants, 7 runs (28 atoms, 60 k-points, spin-polarised): from 8.2 min (2 steps) to 35 min (7 steps) on 32 vCPUs, summing to 2.2 h.", "Together these used 71 vCPU-hours."]}}